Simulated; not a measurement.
{"formula": "TlCeAlS4", "space_group": "P2_1/m", "property": "relaxed structure and formation energy", "method": {"name": "r²SCAN+rVV10", "program": "our DFT code", "known_error": "On compounds with a large volume per atom in our tests, it missed measured formation enthalpies by 0.06 eV per atom and volumes by 1.7% on average. Its competing phases and elements may have used any of our builds. Put on one zero, their energies agreed within 0.13 meV per atom in nine of ten, but about one magnetic run in fifty ended in another state."}, "notes": ["A learned potential took the relaxation's first steps, and DFT finished it. No distortion of lower symmetry was looked for, except any that an order of spins or orbitals brings, so the crystal may be unstable against one.", "The values with spin–orbit coupling rest on a further run, with no atom moved. All the others leave it out. In our tests on six compounds, our DFT code and VASP differed by 0.01 eV per atom on average in the coupling's effect on the formation energy.", "The hull is built from a list of measured and predicted phases of these elements, in the same method. Most of those were relaxed by a learned potential and then loosely by DFT, which in a few left the potential's cell as it was.", "Without spin–orbit coupling, which lowers free atoms of Tl, Pb, Bi and Po, the cohesive energy is too high.", "A label such as S1 counts that element's sites, in the structure's order.", "The formation energy is relative to hcp Tl, fcc Ce, fcc Al and orthorhombic S₈.", "Our list of phases has no other structure of this formula, so none was compared.", "r²SCAN leaves the 4f electron of trivalent Ce at the Fermi level, which can make an insulator a metal. A partly filled 4f shell has several states in r²SCAN, and a calculation can end in one that is up to 0.1 eV per atom above the lowest.", "Without spin–orbit coupling, a narrow gap in r²SCAN+rVV10 of a compound of Sb, Te, Hg or Tl can be too wide as well as too narrow."], "caution": "Some of these results are doubtful; see the notes after them.", "values": {"formation_energy_eV_per_atom": -1.404, "energy_above_hull_meV_per_atom": 82, "cohesive_energy_eV_per_atom": 4.65, "band_gap_eV": 0.58, "gap_is_direct": true, "least_direct_gap_eV": 0.58, "density_g_per_cm3": 4.82, "volume_Å3_per_atom": 24.6, "magnetic_order": "none", "formation_energy_with_spin_orbit_eV_per_atom": -1.381, "band_gap_with_spin_orbit_eV": 0.49, "least_direct_gap_with_spin_orbit_eV": 0.49, "dimensions_of_bonding": 3, "is_polar": false, "nearest_neighbours_Å": {"Al–S": 2.21, "Ce–S": 2.74, "Tl–S": 3.08}, "neighbours": {"Tl": "8 S at 3.08 to 3.45 Å", "Ce": "8 S (6 at 2.74 to 2.82 and 2 at 3.48 Å) and 2 Al at 3.36 and 3.46 Å [1 more S at 4.16 Å]", "Al": "4 S (1 at 2.21, 2 at 2.23 and 1 at 2.24 Å) [AlS₄ tetrahedron, angles 97 to 117°]", "S1": "1 Al at 2.21 Å, 1 Ce at 2.74 Å and 3 Tl (1 at 3.19 and 2 at 3.42 Å)", "S2": "1 Al at 2.24 Å, 3 Ce (1 at 2.74 and 2 at 3.48 Å) and 1 Tl at 3.08 Å", "S3": "1 Al at 2.23 Å, 2 Ce at 2.81 and 2.82 Å and 2 Tl at 3.38 and 3.45 Å"}, "shortest_distances_of_other_pairs_Å": {"Tl–Al": 3.76}, "lowest_mixture_of_other_formulas": [{"formula": "TlAlS2", "space_group": "C2/c", "share_of_atoms": 0.476, "formation_energy_eV_per_atom": -1.045, "structure_is_from": "the Materials Project"}, {"formula": "TlCe2S6", "space_group": "Immm", "share_of_atoms": 0.214, "formation_energy_eV_per_atom": -1.504, "structure_is_by_analogy": true}, {"formula": "Ce6Al3S14", "space_group": "P3", "share_of_atoms": 0.182, "formation_energy_eV_per_atom": -2.034, "structure_is_from": "Alexandria"}, {"formula": "Ce3S5", "space_group": "Pnma", "share_of_atoms": 0.127, "formation_energy_eV_per_atom": -2.321, "structure_is_by_analogy": true}], "energy_above_that_mixture_meV_per_atom": 82}, "structure": {"cell": {"a": 6.506, "b": 6.466, "c": 8.646, "beta": 108.77}, "sites": [["Tl", "2e", 0.2364, 0.25, 0.4387], ["Ce", "2e", 0.2658, 0.25, 0.9438], ["Al", "2e", 0.7212, 0.25, 0.8195], ["S", "2e", 0.9245, 0.25, 0.6581], ["S", "2e", 0.9396, 0.25, 0.0797], ["S", "4f", 0.4851, 0.5096, 0.7889]], "relaxed_in": "r²SCAN+rVV10", "before_relaxation": {"source": "a calculated one from the Alexandria database", "space_group": "P2_1/m", "cell": {"a": 6.586, "b": 6.551, "c": 8.835, "beta": 107.73}, "sites": [["Tl", "2e", 0.2309, 0.25, 0.4354], ["Ce", "2e", 0.2687, 0.25, 0.9452], ["Al", "2e", 0.7294, 0.25, 0.8275], ["S", "2e", 0.9346, 0.25, 0.6685], ["S", "2e", 0.9447, 0.25, 0.0804], ["S", "4f", 0.4942, 0.5079, 0.7959]]}}, "notes_on_the_results": {"notes": ["With a gap as narrow as this crystal's, r²SCAN+rVV10 can put the wrong valley lowest, as it does in Ge.", "Through its 8 S, Tl shares faces with 2 Ce, edges with 4 Tl, 2 Ce and 3 Al, and corners with 2 Tl, 4 Ce and 2 Al. Through its 8 S, Ce shares faces with 2 Tl, edges with 2 Tl, 4 Ce and 4 Al, and corners with 4 Tl and 2 Ce. Through its 4 S, Al shares edges with 3 Tl and 4 Ce, and corners with 2 Tl.", "No moments survive from a start with parallel spins.", "The band gap is direct, at Γ.", "Spin–orbit coupling changes the gap by at most a third, and on average narrows the direct gaps by under a third of the least one, so the bands are taken not to be inverted by it.", "Its Ce comes out tetravalent, with no moment, which is doubtful in a compound without N, O, F or Cl: in our tests Ce was trivalent in all 30 such compounds that had a gap and a measured structure, though most of their formulas ask for that. So the real crystal, if it exists, may have moments on Ce, and then a narrower gap or none, whatever the method's usual error."]}, "run_times": {"relaxation_and_ground_state": ["The learned potential PET-MAD, first guess at the structure, which DFT may not use (14 atoms): 8 s on 4 vCPUs (AMD EPYC).", "Our DFT code, r²SCAN+rVV10 single point, 2 runs (14 atoms): 20 s (36 k-points) and 26 s (24 k-points, spin-polarised) on 4 vCPUs (Intel Xeon).", "Our DFT code, r²SCAN+rVV10 single point (14 atoms, 192 k-points): 10 s on 16 vCPUs (Intel Xeon).", "Our DFT code, r²SCAN+rVV10 relaxation, 2 runs (14 atoms): 15 s (120 k-points, 2 steps) and 18 s (60 k-points, 8 steps) on 16 vCPUs (Intel Xeon).", "Our DFT code, r²SCAN+rVV10 single point with band energies, 2 runs (14 atoms, 72 k-points): 4 s (bands at 25 k-points) and 15 s (bands at 128 k-points) on 16 vCPUs.", "Our DFT code, r²SCAN+rVV10+SOC single point with band energies, 2 runs (14 atoms, 36 k-points): 7 s (with a search for the band edges over many further k-points) and 29 s (bands at 14 k-points) on 16 vCPUs.", "Together these used 30 vCPU-minutes."]}}